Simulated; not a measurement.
{"formula": "PrRhC2", "space_group": "Amm2", "property": "Seebeck coefficient against doping and temperature", "of": {"carriers": "holes"}, "method": {"name": "Boltzmann equation at a constant relaxation time, on r²SCAN's bands with spin–orbit coupling", "program": "VASP 6.6.1 and BoltzTraP2 26.3.1", "known_error": "In our tests on six undoped semimetals at 300 K, it had the wrong sign in four, and missed the measured coefficients by 9 to 177 μV/K. In later tests with our DFT code on ScAs and WSi₂, whose bands overlap by over 1 eV, it had the right signs, and missed their small coefficients by up to 7 μV/K. Our only test on a doped crystal whose bands overlap by over 0.1 eV in r²SCAN was Cu₃SbSe₄, which is really a semiconductor, and there it missed measured coefficients by up to 340 μV/K."}, "notes": ["The bands are VASP's, with its own PAW files, since our DFT code can't give spin–orbit coupling with the PAW files that we made to hold 4f in the core. So their gap without the coupling can differ from the ground state's.", "Each mass is that of one parabolic band with as many holes and the same conductivity or Seebeck coefficient. Those are of the holes alone, and count the undoped crystal's own among them.", "The values without an axis are for grains of all orientations side by side.", "While one sign of carrier conducts, the coefficient depends on how the relaxation time changes with energy, and not on its length. The second set of values has scattering in proportion to the density of states, which in doped crystals missed measurements by more, nearly always falling short, and sometimes had the wrong sign. Among undoped semimetals it had the measured sign in CoSi, NbP, NbAs, TaAs and ScAs, but on r²SCAN's bands not in Fe₂VAl.", "Doping only moves the Fermi level in the static crystal's bands, which is crude at 10²¹ per cm³. Phonon drag and polarons are left out, and whether the crystal can be so doped or so heated isn't calculated.", "The remaining notes are on the crystal's structure and ground state.", "The crystal lies 11 meV per atom above another structure of this formula, one built by analogy with a form of PrCoC₂, in space group Cc.", "A real form can lie above another if it is made at high pressure or temperature. DFT can also misrank two forms, as r²SCAN puts rutile above anatase, and hcp Co above bcc.", "Pr is calculated as trivalent, with its 4f electrons held in the core, so their moment and levels are left out. Its PAW file is pslibrary's, regenerated with an added f projector that was set by agreement with VASP."], "caution": "Some of these results are doubtful; see the notes after them.", "values": {"net_doping_per_cm3": [1e+18, 1e+19, 1e+20, 1e+21], "seebeck_coefficient_microvolt_per_K": {"300 K": [-7, -7, -7, -6], "600 K": [-14, -14, -13, -10], "900 K": [-18, -18, -18, -10]}, "seebeck_coefficient_with_scattering_by_density_of_states_microvolt_per_K": {"300 K": [2, 2, 2, -1], "600 K": [0, 0, 0, -2], "900 K": [-5, -5, -5, -6]}, "seebeck_coefficient_by_axis_microvolt_per_K": {"a": {"300 K": [-21, -21, -20, -18], "600 K": [-40, -40, -39, -35], "900 K": [-57, -56, -56, -52]}, "b": {"300 K": [-8, -9, -9, -15], "600 K": [-17, -17, -18, -24], "900 K": [-23, -23, -23, -23]}, "c": {"300 K": [14, 14, 14, 14], "600 K": [28, 28, 28, 28], "900 K": [42, 42, 42, 44]}}, "conductivity_over_relaxation_time_1e18_per_ohm_m_s": {"300 K": [100, 100, 100, 97], "600 K": [100, 100, 100, 98], "900 K": [110, 110, 110, 100]}, "conductivity_over_relaxation_time_by_axis_1e18_per_ohm_m_s": {"a": {"300 K": [120, 120, 120, 98], "600 K": [130, 130, 120, 100], "900 K": [130, 130, 130, 110]}, "b": {"300 K": [100, 100, 100, 91], "600 K": [100, 100, 100, 89], "900 K": [100, 100, 99, 90]}, "c": {"300 K": [86, 86, 87, 100], "600 K": [87, 88, 89, 100], "900 K": [90, 90, 92, 110]}}, "undoped_seebeck_coefficient_microvolt_per_K": {"300 K": -7, "600 K": -14, "900 K": -18}, "undoped_seebeck_coefficient_with_scattering_by_density_of_states_microvolt_per_K": {"300 K": 2, "600 K": 0, "900 K": -5}, "undoped_seebeck_coefficient_by_axis_microvolt_per_K": {"a": {"300 K": -21, "600 K": -40, "900 K": -57}, "b": {"300 K": -8, "600 K": -17, "900 K": -23}, "c": {"300 K": 14, "600 K": 28, "900 K": 42}}, "undoped_conductivity_over_relaxation_time_1e18_per_ohm_m_s": {"300 K": 100, "600 K": 100, "900 K": 110}, "undoped_conductivity_over_relaxation_time_by_axis_1e18_per_ohm_m_s": {"a": {"300 K": 120, "600 K": 130, "900 K": 130}, "b": {"300 K": 100, "600 K": 100, "900 K": 100}, "c": {"300 K": 86, "600 K": 87, "900 K": 90}}, "undoped_carriers_of_each_sign_per_cm3": {"300 K": 1e+21, "600 K": 1.1e+21, "900 K": 1.2e+21}, "fermi_level_below_the_valence_band_top_eV": {"300 K": [0.43, 0.43, 0.44, 0.52], "600 K": [0.44, 0.44, 0.45, 0.52], "900 K": [0.44, 0.44, 0.45, 0.52]}, "conductivity_mass_in_electron_masses": {"300 K": [0.63, 0.63, 0.63, 0.7], "600 K": [0.66, 0.66, 0.66, 0.73], "900 K": [0.7, 0.7, 0.71, 0.78]}, "seebeck_mass_in_electron_masses": {"300 K": [0.85, 0.85, 0.85, 0.86], "600 K": [0.88, 0.88, 0.88, 0.89], "900 K": [0.92, 0.92, 0.92, 0.96]}, "overlap_of_these_bands_eV": 0.7}, "structure": {"cell": {"a": 3.773, "b": 4.704, "c": 6.621}, "sites": [["Pr", "2a", 0, 0, 0], ["Rh", "2b", 0.5, 0, 0.3767], ["C", "4e", 0.5, 0.1427, 0.6853]], "relaxed_in": "r²SCAN", "starting_structure": "a calculated one from the Materials Project"}, "ground_state": {"method": "r²SCAN", "program": "our DFT code", "energy_above_hull_meV_per_atom": 11, "magnetic_order_without_4f_moments": "none"}, "notes_on_the_results": {"notes": ["The undoped crystal's own electrons and holes change the coefficient by 10 μV/K or more up to 10²¹ per cm³ at 300 K, up to 10²¹ at 600 K and up to 10²¹ at 900 K, and the second set's often at heavier doping and lower temperature too. Those values, of which some even have their sign reversed, hang on the overlap, and on giving electrons and holes the same relaxation time. r²SCAN can close a real gap.", "The bands have an overlap of 0.70 eV, against an overlap of 0.71 eV without spin–orbit coupling. A narrow gap or an overlap can change much with the method, and these results with it. The 4f electrons of Pr are held in the core. That leaves out their moments, which would scatter the carriers, and their levels, which may lie in the gap and trap them.", "Within 0.3 eV of their top, the valence bands have maxima at a point near k = (0.47, 0.04, 0) (2 valleys, in one spin–orbit branch). Here k is in the reciprocal axes of the conventional cell. Valleys with a barrier of under 15 meV between them count as one. Where the coupling parts the spins, a valley that is named for a point may lie beside it.", "BoltzTraP2 interpolated the bands from 641 k-points that symmetry leaves distinct, and misses further points in and around the overlap by about 4 meV.", "If the real crystal has a gap, even HSE06 may leave it too narrow or closed, since the structure was relaxed without one, which can move the bonds that set it.", "The undoped values hang on the overlap, and the coefficient above all on the assumption that electrons and holes have the same relaxation time. At 300 K the two sets disagree even in its sign, so the bands alone don't settle it.", "No doping that was calculated gives the coefficient the carriers' own sign, so they have no power factor."]}, "run_times": {"this_property": ["VASP, r²SCAN single point, 2 runs (4 atoms): 29 s (105 k-points, light settings) and 2.6 min (1,792 k-points) on 4 vCPUs (AMD EPYC).", "VASP, r²SCAN single point with band energies (4 atoms, 800 k-points, bands at 1,401 k-points): 13 min on 4 vCPUs (AMD EPYC).", "VASP, r²SCAN+SOC single point with band energies, 3 runs (4 atoms, 900 k-points): from 9.2 min (bands at 267 k-points) to 15 min (bands at 291 k-points) on 16 vCPUs (AMD EPYC), summing to 37 min.", "BoltzTraP2, band interpolation and Boltzmann transport (4 atoms, 10 bands, 641 irreducible k-points): 13 s on 4 vCPUs (AMD EPYC).", "BoltzTraP2, band interpolation and search for valleys (4 atoms, 10 bands, 641 irreducible k-points): 7 s on 4 vCPUs (AMD EPYC).", "Together these used 11 vCPU-hours."]}}